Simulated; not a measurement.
{"formula": "Na3Ga3VO8", "space_group": "C2/m", "property": "refractive index and optical absorption", "method": {"name": "r²SCAN+U by independent particles, moved to HSE06's gap, without excitons, local fields, phonons or spin–orbit coupling", "program": "dft", "known_error": "We have no test on magnets, and in our tests on 54 other crystals with direct gaps over 1.2 eV, it missed the refractive index measured below the gap by 3% on average."}, "notes": ["The onsets share the error of HSE06's gap. In our tests on seven magnetic oxides of Ti or V, HSE06's gap was 0.9 to 2.2 eV wider than the measured one.", "The remaining notes are on the crystal's structure and ground state.", "r²SCAN+U can choose the wrong magnetic order, or give one to a crystal that really has none.", "A U can give moments to a compound with one d electron that really has none, as it does the metal SrVO₃, and VO₂, whose ions really pair."], "caution": "Some of these results are doubtful; see the notes after them.", "structure": {"cell": {"a": 10.153, "b": 5.944, "c": 6.391, "beta": 122.18}, "sites": [["Na", "2a", 0, 0, 0], ["Na", "4e", 0.25, 0.25, 0], ["Ga", "2d", 0, 0.5, 0.5], ["Ga", "4f", 0.25, 0.25, 0.5], ["V", "2c", 0, 0, 0.5], ["O", "4i", 0.22, 0, 0.6923], ["O", "4i", 0.2663, 0, 0.309], ["O", "8j", 0.0183, 0.2471, 0.3094]], "relaxed_in": "r²SCAN+U (U = 1 eV on V)", "starting_structure": "a calculated one from the Alexandria database"}, "values": {"refractive_index_at_long_wavelengths": 1.86, "electronic_permittivity": 3.45, "refractive_index_at_589_nm": 1.9, "refractive_index_at_589_nm_by_polarisation": {"nearly perpendicular to the ab plane": 1.78, "along b": 1.92, "at 8° from a": 1.98}, "birefringence_at_long_wavelengths": 0.174, "birefringence_at_589_nm": 0.197, "abbe_number": 30, "onset_of_direct_absorption_at_1_per_μm_eV": 3.15, "onset_above_band_gap_eV": 0.18, "onset_of_direct_absorption_at_10_per_μm_eV": 4.56, "direct_absorption_at_589_nm_per_μm": 0, "efficiency_of_an_ideal_solar_cell_0.5_μm_thick_by_direct_absorption_percent": 1.0}, "ground_state": {"method": "r²SCAN+U", "program": "dft", "energy_above_hull_meV_per_atom": 56, "magnetic_order": "antiferromagnetic"}, "notes_on_the_results": {"notes": ["Every transition is moved up by 1.61 eV, which makes the least direct gap 2.97 eV, as in HSE06. That is also its band gap.", "The transition across r²SCAN+U's least direct gap is forbidden or nearly so: its Kane energy 2|p|²/m is under 0.01 eV. No transition at that point up to 3.0 eV higher has a mean Kane energy of 1 eV.", "Some polarisation reaches 1 per μm at 3.05 eV, but from 3.23 to 4.31 eV none does, and only at 4.51 eV do they all. The first polarisation lies at 26° from a and the last at 14° from c, 74° apart. In between, the strongest absorption falls back to 0.00 per μm, at 3.55 eV.", "Up to 10 eV, the mean ε₂, smoothed by 0.1 eV, has peaks of 1.7 at 5.4 eV and 4.7 at 8.1 eV.", "Sunlight (AM1.5G) offers 2.0 mA/cm² above the band gap of 2.97 eV, of which a film 500 nm thick on a mirror, with no reflection at its front, absorbs 0.4. With only the radiative loss of a perfect absorber with that gap, a film's efficiency would be 1.0%. That is as uncertain as the absorption near the edge.", "The shift exceeds the gap that it corrects, so the strength of the absorption near the edge is uncertain. Where that absorption is strong, the index is uncertain too, even at long wavelengths. In a magnet one shift for all transitions is crude, and those within an ion's own shell, which colour many such crystals, are missing.", "A weaker band lies below the main absorption, and the onset at 1 per μm may be either's."]}, "run_times": {"this_property": ["HSE06 single point with band energies (30 atoms, 24 k-points, bands at 4 k-points, spin-polarised): 2.0 min on 16 vCPUs (Intel Xeon).", "r²SCAN+U single point with independent-particle optics (30 atoms, 144 k-points, 214 bands, k·p interpolation between the k-points, spin-polarised): 2.5 min on 16 vCPUs (Intel Xeon).", "r²SCAN+U single point with independent-particle optics (30 atoms, 144 k-points, 1 k-point for the optics, 47 empty bands, spin-polarised): 3.2 min on 16 vCPUs (Intel Xeon).", "Together these used 2.0 vCPU-hours."]}}